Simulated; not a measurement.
{"series": "AlN with 2 X on cation sites and 2 O on anion sites, in a cell of 48 formula units, stress-free", "what_changes": "the element X", "about": "These values are gathered from the members' own records, and the series may have further members that aren't given here. A pair of members is compared in the methods that have both. The methods disagree on it if two put it in opposite orders, each by more than any stated margin, and it's otherwise too close to tell if one is within that margin. Signs are counted likewise. A percentage is null where the mean size is within the margin. Agreement between methods doesn't show that they're right.", "quantities": [{"quantity": "the rock salt phase's energy over the wurtzite phase's, in meV per formula unit", "methods_and_checks": ["DFT, from structures that the learned potential PET-MAD proposed. Each semilocal functional has its own relaxations, and any other method is a single point on those of r²SCAN+rVV10. Rock salt's cations are always quasi-random. The nearest checks against measurements follow, for r²SCAN+rVV10. The dopant's share past which rock salt is lower than wurtzite, against where it first appears in films: 33% off on 4 values (mark 25%). This missed our marks. It's 49% against 35 to 40% in AlScN, 37% against 58% in ZnMgO, and 19% against 30% in AlCrN."], "members": [{"member": "Mg", "r²SCAN+rVV10": 274.7, "r²SCAN": 315.9, "PBEsol": 188.1, "LDA": 171.7, "HSE06": 268.1}, {"member": "Ca", "r²SCAN+rVV10": 317.2, "r²SCAN": 358.6, "PBEsol": 223.8, "LDA": 208.9, "HSE06": 312.0}, {"member": "Zn", "r²SCAN+rVV10": 316.1, "r²SCAN": 357.9, "PBEsol": 228.6, "LDA": 214.6, "HSE06": 309.6}, {"member": "Be", "r²SCAN+rVV10": 309.1, "r²SCAN": 349.7, "PBEsol": 218.0, "LDA": 203.1, "HSE06": 300.7}], "agreement": {"margin": 2.0, "all methods": {"on_each_member's_sign": {"agree": 4, "disagree": 0}, "on_each_pair's_order": {"agree": 5, "disagree": 1}}, "r²SCAN against r²SCAN+rVV10": {"on_each_member's_sign": {"agree": 4, "disagree": 0}, "on_each_pair's_order": {"agree": 5, "disagree": 0, "too_close_to_tell": 1}, "mean_difference": 41.2, "mean_absolute_difference_as_percent_of_the_mean_size": 13.6, "mean_absolute_difference_in_changes_between_members_as_percent_of_their_mean_size": 2.8}, "PBEsol against r²SCAN+rVV10": {"on_each_member's_sign": {"agree": 4, "disagree": 0}, "on_each_pair's_order": {"agree": 5, "disagree": 0, "too_close_to_tell": 1}, "mean_difference": -89.7, "mean_absolute_difference_as_percent_of_the_mean_size": 29.5, "mean_absolute_difference_in_changes_between_members_as_percent_of_their_mean_size": 17.8}, "LDA against r²SCAN+rVV10": {"on_each_member's_sign": {"agree": 4, "disagree": 0}, "on_each_pair's_order": {"agree": 5, "disagree": 0, "too_close_to_tell": 1}, "mean_difference": -105.0, "mean_absolute_difference_as_percent_of_the_mean_size": 34.4, "mean_absolute_difference_in_changes_between_members_as_percent_of_their_mean_size": 17.4}, "HSE06 against r²SCAN+rVV10": {"on_each_member's_sign": {"agree": 4, "disagree": 0}, "on_each_pair's_order": {"agree": 5, "disagree": 0, "too_close_to_tell": 1}, "mean_difference": -6.67, "mean_absolute_difference_as_percent_of_the_mean_size": 2.2, "mean_absolute_difference_in_changes_between_members_as_percent_of_their_mean_size": 7.2}}}, {"quantity": "the wurtzite phase's gap, in eV", "methods_and_checks": ["DFT, from structures that the learned potential PET-MAD proposed. Each semilocal functional has its own relaxations, and any other method is a single point on those of r²SCAN+rVV10. The gap counts a defect's level. The nearest checks against measurements follow. The HSE06 gap, against AlScN, AlBN, AlYN and ZnMgO films: 12% off on 13 values (mark 10%); the changes are 39% off; 7 of 8 go the right way. This missed our marks."], "members": [{"member": "Mg", "r²SCAN+rVV10": 4.57, "r²SCAN": 4.59, "PBEsol": 3.81, "LDA": 4.09, "HSE06": 5.32}, {"member": "Ca", "r²SCAN+rVV10": 4.32, "r²SCAN": 4.34, "PBEsol": 3.62, "LDA": 3.89, "HSE06": 5.11}, {"member": "Zn", "r²SCAN+rVV10": 4.38, "r²SCAN": 4.4, "PBEsol": 3.68, "LDA": 3.95, "HSE06": 5.19}, {"member": "Be", "r²SCAN+rVV10": 4.83, "r²SCAN": 4.84, "PBEsol": 4.05, "LDA": 4.34, "HSE06": 5.57}], "agreement": {"margin": 0.03, "all methods": {"on_each_member's_sign": {"agree": 4, "disagree": 0}, "on_each_pair's_order": {"agree": 6, "disagree": 0}}, "r²SCAN against r²SCAN+rVV10": {"on_each_member's_sign": {"agree": 4, "disagree": 0}, "on_each_pair's_order": {"agree": 6, "disagree": 0}, "mean_difference": 0.0175, "mean_absolute_difference_as_percent_of_the_mean_size": 0.4, "mean_absolute_difference_in_changes_between_members_as_percent_of_their_mean_size": 1.7}, "PBEsol against r²SCAN+rVV10": {"on_each_member's_sign": {"agree": 4, "disagree": 0}, "on_each_pair's_order": {"agree": 6, "disagree": 0}, "mean_difference": -0.735, "mean_absolute_difference_as_percent_of_the_mean_size": 16.2, "mean_absolute_difference_in_changes_between_members_as_percent_of_their_mean_size": 17.4}, "LDA against r²SCAN+rVV10": {"on_each_member's_sign": {"agree": 4, "disagree": 0}, "on_each_pair's_order": {"agree": 6, "disagree": 0}, "mean_difference": -0.458, "mean_absolute_difference_as_percent_of_the_mean_size": 10.1, "mean_absolute_difference_in_changes_between_members_as_percent_of_their_mean_size": 13.4}, "HSE06 against r²SCAN+rVV10": {"on_each_member's_sign": {"agree": 4, "disagree": 0}, "on_each_pair's_order": {"agree": 6, "disagree": 0}, "mean_difference": 0.773, "mean_absolute_difference_as_percent_of_the_mean_size": 17.1, "mean_absolute_difference_in_changes_between_members_as_percent_of_their_mean_size": 14.5}}}, {"quantity": "the barrier to uniform reversal by the layered hexagonal structure, in meV per formula unit", "methods_and_checks": ["DFT, from structures that the learned potential PET-MAD proposed. Each semilocal functional has its own relaxations, and any other method is a single point on those of r²SCAN+rVV10. A barrier is its top over the starting state, so it leaves out the larger climb from any lower structure on the way. Barriers have no measured values. The nearest checks against measurements follow, for r²SCAN+rVV10. The steepest slope of a uniform reversal's energy against its polarisation, in stress-free cells, against alloy films' coercive fields: 4.0 times as large on 9 values (mark 50%). This missed our marks. In clamped AlScN it's 6 times. Films switch by nuclei and moving walls. That slope's relative changes, against those of coercive fields: the changes are 39% off; 12 of 14 go the right way. This met our marks."], "members": [{"member": "Mg", "r²SCAN+rVV10": 200.7, "r²SCAN": 209.4, "PBEsol": 171.4, "LDA": 169.8, "HSE06": 199.1}, {"member": "Ca", "r²SCAN+rVV10": 214.5, "r²SCAN": 223.5, "PBEsol": 180.4, "LDA": 178.4, "HSE06": 212.5}, {"member": "Zn", "r²SCAN+rVV10": 224.8, "r²SCAN": 233.8, "PBEsol": 194.3, "LDA": 193.7, "HSE06": 222.5}, {"member": "Be", "r²SCAN+rVV10": 227.1, "r²SCAN": 236.1, "PBEsol": 194.7, "LDA": 193.5, "HSE06": 225.6}], "agreement": {"margin": 2.0, "all methods": {"on_each_member's_sign": {"agree": 4, "disagree": 0}, "on_each_pair's_order": {"agree": 5, "disagree": 0, "too_close_to_tell": 1}}, "r²SCAN against r²SCAN+rVV10": {"on_each_member's_sign": {"agree": 4, "disagree": 0}, "on_each_pair's_order": {"agree": 6, "disagree": 0}, "mean_difference": 8.93, "mean_absolute_difference_as_percent_of_the_mean_size": 4.1, "mean_absolute_difference_in_changes_between_members_as_percent_of_their_mean_size": 1.0}, "PBEsol against r²SCAN+rVV10": {"on_each_member's_sign": {"agree": 4, "disagree": 0}, "on_each_pair's_order": {"agree": 5, "disagree": 0, "too_close_to_tell": 1}, "mean_difference": -31.6, "mean_absolute_difference_as_percent_of_the_mean_size": 14.6, "mean_absolute_difference_in_changes_between_members_as_percent_of_their_mean_size": 18.2}, "LDA against r²SCAN+rVV10": {"on_each_member's_sign": {"agree": 4, "disagree": 0}, "on_each_pair's_order": {"agree": 5, "disagree": 0, "too_close_to_tell": 1}, "mean_difference": -32.9, "mean_absolute_difference_as_percent_of_the_mean_size": 15.2, "mean_absolute_difference_in_changes_between_members_as_percent_of_their_mean_size": 20.2}, "HSE06 against r²SCAN+rVV10": {"on_each_member's_sign": {"agree": 4, "disagree": 0}, "on_each_pair's_order": {"agree": 6, "disagree": 0}, "mean_difference": -1.85, "mean_absolute_difference_as_percent_of_the_mean_size": 0.9, "mean_absolute_difference_in_changes_between_members_as_percent_of_their_mean_size": 3.1}}}, {"quantity": "the barrier on the lowest free path found, in meV per formula unit", "methods_and_checks": ["DFT, from structures that the learned potential PET-MAD proposed. Each semilocal functional has its own relaxations, and any other method is a single point on those of r²SCAN+rVV10. A barrier is its top over the starting state, so it leaves out the larger climb from any lower structure on the way. On a free path the rows of atoms needn't reverse in step, so its barrier depends on the cell's size. The main method is r²SCAN+rVV10. The other methods have only the saddle that is highest in the main one. Barriers have no measured values. The nearest checks against measurements follow, for r²SCAN+rVV10. The steepest slope of a uniform reversal's energy against its polarisation, in stress-free cells, against alloy films' coercive fields: 4.0 times as large on 9 values (mark 50%). This missed our marks. In clamped AlScN it's 6 times. Films switch by nuclei and moving walls. That slope's relative changes, against those of coercive fields: the changes are 39% off; 12 of 14 go the right way. This met our marks."], "members": [{"member": "Mg", "r²SCAN+rVV10": 86.2, "r²SCAN": 83.1, "PBEsol": 83.8, "LDA": 86.8, "HSE06": 83.4}, {"member": "Ca", "r²SCAN+rVV10": 83.1, "r²SCAN": 79.4, "PBEsol": 81.3, "LDA": 84.8, "HSE06": 79.8}, {"member": "Zn", "r²SCAN+rVV10": 90.2, "r²SCAN": 86.5, "PBEsol": 88.2, "LDA": 91.8, "HSE06": 86.8}, {"member": "Be", "r²SCAN+rVV10": 91.7, "r²SCAN": 88.2, "PBEsol": 89.4, "LDA": 92.8, "HSE06": 88.8}], "agreement": {"margin": 2.0, "all methods": {"on_each_member's_sign": {"agree": 4, "disagree": 0}, "on_each_pair's_order": {"agree": 4, "disagree": 0, "too_close_to_tell": 2}}, "r²SCAN against r²SCAN+rVV10": {"on_each_member's_sign": {"agree": 4, "disagree": 0}, "on_each_pair's_order": {"agree": 5, "disagree": 0, "too_close_to_tell": 1}, "mean_difference": -3.5, "mean_absolute_difference_as_percent_of_the_mean_size": 4.0, "mean_absolute_difference_in_changes_between_members_as_percent_of_their_mean_size": 6.7}, "PBEsol against r²SCAN+rVV10": {"on_each_member's_sign": {"agree": 4, "disagree": 0}, "on_each_pair's_order": {"agree": 5, "disagree": 0, "too_close_to_tell": 1}, "mean_difference": -2.12, "mean_absolute_difference_as_percent_of_the_mean_size": 2.4, "mean_absolute_difference_in_changes_between_members_as_percent_of_their_mean_size": 7.0}, "LDA against r²SCAN+rVV10": {"on_each_member's_sign": {"agree": 4, "disagree": 0}, "on_each_pair's_order": {"agree": 4, "disagree": 0, "too_close_to_tell": 2}, "mean_difference": 1.25, "mean_absolute_difference_as_percent_of_the_mean_size": 1.4, "mean_absolute_difference_in_changes_between_members_as_percent_of_their_mean_size": 12.8}, "HSE06 against r²SCAN+rVV10": {"on_each_member's_sign": {"agree": 4, "disagree": 0}, "on_each_pair's_order": {"agree": 5, "disagree": 0, "too_close_to_tell": 1}, "mean_difference": -3.1, "mean_absolute_difference_as_percent_of_the_mean_size": 3.5, "mean_absolute_difference_in_changes_between_members_as_percent_of_their_mean_size": 7.4}}}, {"quantity": "the polarisation that reverses by the layered hexagonal structure, in μC/cm²", "methods_and_checks": ["DFT, from structures that the learned potential PET-MAD proposed. Each semilocal functional has its own relaxations, and any other method is a single point on those of r²SCAN+rVV10. The nearest checks against measurements follow, for r²SCAN+rVV10. The polarisation, against the remanent one of AlScN, AlBN, AlYN, AlGdN, GaScN and ZnMgO films: 7% off on 15 values (mark 10%); the changes are 37% off; 6 of 6 go the right way. This met our marks."], "members": [{"member": "Mg", "r²SCAN+rVV10": 131.6, "r²SCAN": 131.4, "PBEsol": 130.4, "LDA": 132.6}, {"member": "Ca", "r²SCAN+rVV10": 129.2, "r²SCAN": 129.1, "PBEsol": 128.1, "LDA": 130.1}, {"member": "Zn", "r²SCAN+rVV10": 133.1, "r²SCAN": 132.9, "PBEsol": 132.1, "LDA": 134.3}, {"member": "Be", "r²SCAN+rVV10": 134.4, "r²SCAN": 134.1, "PBEsol": 133.2, "LDA": 135.3}], "agreement": {"margin": 0.3, "all methods": {"on_each_member's_sign": {"agree": 4, "disagree": 0}, "on_each_pair's_order": {"agree": 6, "disagree": 0}}, "r²SCAN against r²SCAN+rVV10": {"on_each_member's_sign": {"agree": 4, "disagree": 0}, "on_each_pair's_order": {"agree": 6, "disagree": 0}, "mean_difference": -0.2, "mean_absolute_difference_as_percent_of_the_mean_size": 0.2, "mean_absolute_difference_in_changes_between_members_as_percent_of_their_mean_size": 3.5}, "PBEsol against r²SCAN+rVV10": {"on_each_member's_sign": {"agree": 4, "disagree": 0}, "on_each_pair's_order": {"agree": 6, "disagree": 0}, "mean_difference": -1.12, "mean_absolute_difference_as_percent_of_the_mean_size": 0.9, "mean_absolute_difference_in_changes_between_members_as_percent_of_their_mean_size": 4.1}, "LDA against r²SCAN+rVV10": {"on_each_member's_sign": {"agree": 4, "disagree": 0}, "on_each_pair's_order": {"agree": 6, "disagree": 0}, "mean_difference": 1.0, "mean_absolute_difference_as_percent_of_the_mean_size": 0.8, "mean_absolute_difference_in_changes_between_members_as_percent_of_their_mean_size": 5.8}}}]}